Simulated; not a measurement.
{"formula": "VW2Mo2", "space_group": "C2/m", "property": "electric field gradients and quadrupole couplings", "method": {"name": "r²SCAN", "program": "dft", "known_error": "In our tests on 74 crystals, 83 quadrupole couplings of various elements lay typically 10% from the measured ones, and within 25% four times in five, though small ones can be far off."}, "notes": ["The gradients are for atoms at rest. Vzz is the tensor's principal value of largest size. A coupling is the size of eQVzz/h, for the isotope's tabulated quadrupole moment Q (Stone, IAEA, INDC(NDS)-0833, 2021).", "Spin–orbit coupling is left out, which can move the gradients at and beside W. In our tests it moved some heavy elements' by next to nothing, and Bi's in Bi₂Se₃ by over half.", "We haven't compared a gradient at W with measurement, so the known error doesn't cover it."], "caution": "Some of these results are doubtful; see the notes after them.", "structure": {"cell": {"a": 12.871, "b": 4.41, "c": 2.718, "beta": 98.17}, "sites": [["V", "2a", 0, 0, 0], ["W", "4i", 0.1981, 0, 0.7943], ["Mo", "4i", 0.4016, 0, 0.6021]], "relaxed_in": "r²SCAN", "starting_structure": "a calculated one from the Alexandria database"}, "values": {"sites": {"V": {"Vzz_1e21_V_per_m2": -1.07, "asymmetry": 0.03, "Vzz_axis": "along a (towards a neighbouring W)", "isotope": "51V", "quadrupole_coupling_size_MHz": 1.34, "highest_NQR_line_MHz": 0.288}, "W": {"Vzz_1e21_V_per_m2": -2.83, "asymmetry": 0.83}, "Mo": {"Vzz_1e21_V_per_m2": 0.65, "asymmetry": 0.43, "isotope": "95Mo", "quadrupole_coupling_size_MHz": 0.343, "highest_NQR_line_MHz": 0.1}}}, "ground_state": {"method": "r²SCAN", "program": "dft", "energy_above_hull_meV_per_atom": 19, "magnetic_order": "none"}, "notes_on_the_results": {"notes": ["By Löwdin's projections, V's d orbitals hold 3.89 electrons, and dxy + dx²−y² − (dxz + dyz)/2 − dz² is −0.02, with z along the axis of Vzz. These counts move charge from anions to cations, so they compare only between sites with like neighbours, and to about 0.03 electron. A positive imbalance makes Vzz more positive, but uneven p orbitals, which aren't counted, often outweigh it.", "At W and Mo, a coarser mesh of k-points may change the gradient by up to a quarter, or by 0.04 × 10²¹ V/m² where it is small.", "Where the asymmetry is near 1, Vzz's sign and axis say little.", "The remaining notes are on the crystal's structure and ground state.", "Another structure of this formula, one built by analogy with a form of TiW₂Mo₂, in space group R-3m, lies 18 meV per atom below the crystal."]}, "run_times": {"this_property": ["r²SCAN single point with electric field gradients, 2 runs (5 atoms): 10 s (2,432 k-points) and 23 s (5,760 k-points) on 16 vCPUs (AMD EPYC).", "r²SCAN single point (5 atoms, 1,152 k-points): 28 s on 4 vCPUs (AMD EPYC).", "Together these used 11 vCPU-minutes."]}}